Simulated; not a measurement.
{"formula": "BaRh2Sn2", "space_group": "I4/mmm", "property": "Mössbauer parameters", "of": {"nucleus": "119Sn"}, "method": {"name": "r²SCAN", "program": "dft", "known_error": "In our tests its isomer shifts missed 27 measured ones by 0.12 mm/s on average, and its splittings were typically a quarter off, and too large for tin(II)."}, "notes": ["The parameters are for atoms at rest. Velocities are for the γ ray of 23.87 keV. The splitting has the sign of eQVzz, for the excited level's tabulated quadrupole moment Q of −132 mb (Stone, IAEA, INDC(NDS)-0833, 2021).", "The isomer shift is against CaSnO₃ or SnO₂, from the density at the nucleus by a straight line that is fitted to the measured shifts of 27 sites. How well it ranks similar crystals hasn't been tested.", "Spin–orbit coupling is left out, which can move the gradients at and beside Sn. In our tests it moved some heavy elements' by next to nothing, and Bi's in Bi₂Se₃ by over half."], "structure": {"cell": {"a": 4.492, "c": 12.04}, "sites": [["Ba", "2a", 0, 0, 0], ["Rh", "4d", 0, 0.5, 0.25], ["Sn", "4e", 0, 0, 0.3603]], "relaxed_in": "r²SCAN", "starting_structure": "a calculated one from the Open Quantum Materials Database"}, "values": {"sites": {"Sn": {"isomer_shift_mm_per_s": 1.89, "quadrupole_splitting_mm_per_s": -0.72, "Vzz_1e21_V_per_m2": 8.63, "asymmetry": 0, "Vzz_axis": "along c"}}}, "ground_state": {"method": "r²SCAN", "program": "dft", "energy_above_hull_meV_per_atom": 0, "magnetic_order": "none"}, "notes_on_the_results": {"notes": ["By Löwdin's projections, Sn's valence shell holds 1.38 s and 2.70 p electrons, of which the p orbital along the axis of Vzz holds 0.86 electrons, and the two across it 0.92 each on average. These counts move charge from anions to cations, so they compare only between sites with like neighbours, and to about 0.03 electron. In our tests an imbalance of under 0.2 electron followed the gradient poorly. In a few test crystals an s electron was worth about +3.6 mm/s of shift, and a p electron −0.4."]}, "run_times": {"this_property": ["r²SCAN single point with electric field gradients (5 atoms, 3,888 k-points): 14 s on 16 vCPUs (AMD EPYC).", "r²SCAN single point with electric field gradients (5 atoms, 1,600 k-points): 18 s on 4 vCPUs (AMD EPYC).", "r²SCAN single point (5 atoms, 800 k-points): 16 s on 4 vCPUs (AMD EPYC).", "Together these used 6.0 vCPU-minutes."]}}